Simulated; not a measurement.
{"formula": "VCl4", "space_group": "P-1", "property": "band gap and magnetic moments under pressure", "method": {"name": "r²SCAN+U+rVV10 (U = 1 eV on V), from cells of slightly less and more volume with the shape and atoms relaxed, at 0 K", "program": "dft", "known_error": "In our tests of r²SCAN on nine mostly stiff crystals without moments, the gap's dE/d ln V was on average 1.0 eV from the measured one and its dE/dP 7 meV per GPa, though a soft crystal's error per GPa can be many times that, and those tests say nothing of a magnet's slopes."}, "notes": ["Its molecules, chains or layers are only weakly bound to one another, so the modulus, and any slope per GPa, is rough.", "The remaining notes are on the crystal's structure and ground state.", "In our tests on five chlorides and bromides, the gap in r²SCAN with a U was up to 1.5 eV too narrow.", "r²SCAN+U+rVV10 can choose the wrong magnetic order, or give one to a crystal that really has none.", "A U can give moments to a compound with one d electron that really has none, as it does the metal SrVO₃, and VO₂, whose ions really pair."], "caution": "Some of these results are doubtful; see the notes after them.", "structure": {"cell": {"a": 6.312, "b": 9.507, "c": 9.526, "alpha": 77.79, "beta": 89.43, "gamma": 89.59}, "sites": [["V", "2i", 0.0769, 0.2505, 0.1326], ["V", "2i", 0.4212, 0.2481, 0.6328], ["Cl", "2i", 0.0656, 0.0669, 0.3067], ["Cl", "2i", 0.0765, 0.5706, 0.8047], ["Cl", "2i", 0.084, 0.81, 0.0419], ["Cl", "2i", 0.1024, 0.3083, 0.5723], ["Cl", "2i", 0.3966, 0.3133, 0.0769], ["Cl", "2i", 0.4182, 0.5789, 0.3026], ["Cl", "2i", 0.427, 0.8078, 0.5495], ["Cl", "2i", 0.4295, 0.0711, 0.8134]], "relaxed_in": "r²SCAN+U+rVV10 (U = 1 eV on V)", "starting_structure": "a calculated one from the Materials Project"}, "values": {"gap_slope_with_pressure_meV_per_GPa": -97.7, "gap_slope_with_log_volume_eV": 0.84, "least_direct_gap_slope_with_log_volume_eV": 0.69, "log_moment_slope_with_log_volume": 0.0, "hydrostatic_bulk_modulus_GPa": 8.6}, "ground_state": {"method": "r²SCAN+U+rVV10", "program": "dft", "energy_above_hull_meV_per_atom": 13, "band_gap_eV": 0.7, "magnetic_order": "ferromagnetic", "kind_of_order_is_decided_in_this_method": false}, "notes_on_the_results": {"notes": ["With 2% less and more volume (steps of 0.02 in ln V), and the shape and atoms relaxed, in the same magnetic order, the pressure changes by +0.19 and −0.16 GPa, which is a bulk modulus of 8.6 GPa. Each 1% of volume changes a by 0.33%, b by 0.33% and c by 0.34%, and the angles too.", "The r²SCAN+U+rVV10 gap changes by −17 meV when squeezed and by +16 meV when stretched, so dE/d ln V is 0.84 eV and dE/dP is −97.7 meV per GPa.", "The least direct gap changes by −14 meV when squeezed and by +14 meV when stretched, so its dE/d ln V is 0.69 eV and its dE/dP is −80.4 meV per GPa.", "The integral of the spin density's size, which is 0.26 μB per atom, changes by 0.00% when squeezed and by 0.00% when stretched, so d ln m/d ln V is 0.00. The net moment doesn't change.", "A slope of under 1 eV in the volume is within the method's error, so even its sign is unsure.", "The remaining notes are on the crystal's structure and ground state.", "The crystal lies 13 meV per atom above another structure of this formula, one built by analogy with a form of NbCl₄, in space group P2/m.", "The magnetic order is undecided, since the lowest states are too close to rank with confidence.", "The gap depends on the order: in r²SCAN+U+rVV10 and on the same k-points, another state, with opposed spins and no net moment, has a gap that is 0.10 eV wider."]}, "run_times": {"this_property": ["r²SCAN+U+rVV10 relaxation in a fixed cell, 9 runs (20 atoms, 72 k-points, spin-polarised): from 31 s (1 step) to 1.8 min (4 steps) on 16 vCPUs (AMD EPYC), summing to 11 min.", "r²SCAN+U+rVV10 single point with band energies, 3 runs (20 atoms, 72 k-points, bands at 58 k-points, spin-polarised): 40 to 56 s each on 16 vCPUs (AMD EPYC), summing to 2.3 min.", "Together these used 3.6 vCPU-hours."]}}